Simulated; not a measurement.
{"formula": "Sc6AgIn5", "space_group": "Cmmm", "property": "magnetic ground state among collinear orders", "method": {"name": "r²SCAN", "program": "dft", "known_error": "On metals with no moment on V to Ni or in an f shell in our tests, it told rightly whether a magnet has a net moment or is an antiferromagnet in 4 of 7, gave moments to 7 of 18 that have no magnetic order, and made weak magnets' moments several times too large. Its competing phases and elements may have used any of our builds. Put on one zero, their energies agreed within 0.13 meV per atom in nine of ten, but about one magnetic run in fifty ended in another state."}, "notes": ["The moments are spins alone, and a site's is that within a sphere whose radius is about 0.4 of its atom's shortest bond.", "A label such as Sc1 counts that element's sites, in the structure's order.", "r²SCAN can give a metal moments that are too large, or that the real one lacks, and can choose the wrong order."], "caution": "Some of these results are doubtful; see the notes after them.", "structure": {"cell": {"a": 4.559, "b": 13.703, "c": 8.407}, "sites": [["Sc", "4k", 0, 0, 0.246], ["Sc", "8n", 0, 0.3339, 0.2474], ["Ag", "2b", 0.5, 0, 0], ["In", "2c", 0.5, 0, 0.5], ["In", "4i", 0, 0.1634, 0], ["In", "4j", 0, 0.1669, 0.5]], "relaxed_in": "r²SCAN", "starting_structure": "a calculated one from the Alexandria database"}, "values": {"magnetic_order": "antiferromagnetic", "kind_of_order_is_decided_in_this_method": true, "net_moment_μB_per_formula_unit": 0.0, "site_moments_μB": {"Sc1": [0.29, -0.29], "Sc2": [0.3, -0.3]}, "list_of_orders": [{"order": "spins opposed in none of the Sc2–Sc2 pairs at 3.24 Å, none of the Sc1–Sc1 pairs at 4.14 Å and all of the Sc2–Sc2 pairs at 4.25 Å", "energy_meV_per_magnetic_atom": -3.1}, {"order": "the ground state's order (spins opposed in none of the Sc2–Sc2 pairs at 3.24 Å, all of the Sc1–Sc1 pairs at 4.14 Å and all of the Sc2–Sc2 pairs at 4.25 Å)", "energy_meV_per_magnetic_atom": -2.8}, {"order": "spins opposed in none of the Sc2–Sc2 pairs at 3.24 Å, all of the Sc1–Sc1 pairs at 4.14 Å and none of the Sc2–Sc2 pairs at 4.25 Å", "energy_meV_per_magnetic_atom": -0.5}, {"order": "parallel spins", "energy_meV_per_magnetic_atom": 0}]}, "ground_state": {"method": "r²SCAN", "program": "dft", "energy_above_hull_meV_per_atom": 15}, "notes_on_the_results": {"notes": ["By their coarse meshes of k-points, the list's energies can be several meV off.", "Spins are parallel out to 3.24 Å, and opposed in all of the Sc1–Sc1 pairs at 4.14 Å and in all of the Sc2–Sc2 pairs at 4.16 Å. The spins form alternating (001) layers, 4.3 Å apart.", "This is the lowest state found from 35 collinear starts. The list's distances and energies, per Sc, are from rougher runs with fewer k-points, on the structure relaxed from parallel spins. With the full k-points, and relaxed only where that promised a gain, this state lies 4.1 meV per Sc below parallel spins. Relaxing this order promised next to no gain, so its structure is the one to which the parallel start relaxed. The order that is lowest in the list ends 0.5 meV per Sc above this one. The list leaves out further states, from +10.0 up."]}}